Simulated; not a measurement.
{"formula": "Cs2RbLaF6", "space_group": "P2_1/c", "property": "spin–orbit splittings at the band edges", "method": {"name": "r²SCAN with spin–orbit coupling", "program": "dft", "known_error": "In our tests on 11 semiconductors with no atom heavier than tellurium, r²SCAN's split-off energies were typically 5% under the measured ones (in Carrier and Wei, arXiv:cond-mat/0403409), while its gaps are usually too narrow, and its spin splittings have had only one test against measurement (Sakano et al., arXiv:1205.3005)."}, "notes": ["The bands, and so the gap, were made self-consistent with spin–orbit coupling, with no atom moved.", "The crystal has an inversion, which with time reversal keeps every level twofold, so no band's spins are split.", "The remaining notes are on the crystal's structure and ground state.", "The gap of a halide in r²SCAN is typically 25 to 35% too narrow, by our tests."], "structure": {"cell": {"a": 6.924, "b": 7.071, "c": 11.96, "beta": 125}, "sites": [["Cs", "4e", 0.2354, 0.0416, 0.7484], ["Rb", "2a", 0, 0, 0], ["La", "2d", 0.5, 0, 0.5], ["F", "4e", 0.1892, 0.1892, 0.4572], ["F", "4e", 0.2583, 0.7361, 0.4446], ["F", "4e", 0.3645, 0.039, 0.2726]], "relaxed_in": "r²SCAN", "starting_structure": "a calculated one from the Alexandria database"}, "values": {"r²SCAN_gap_without_the_coupling_eV": 6.95, "r²SCAN_gap_with_the_coupling_eV": 6.86, "valence_top_at": "Γ", "conduction_bottom_at": "Γ", "valence_spin_splitting_meV": 0, "valence_spin_splitting_coefficient_α_eV_Å": 0, "conduction_spin_splitting_meV": 0, "conduction_spin_splitting_coefficient_α_eV_Å": 0}, "ground_state": {"method": "r²SCAN", "program": "dft", "energy_above_hull_meV_per_atom": 23, "magnetic_order": "none"}, "notes_on_the_results": {"notes": ["Without the coupling, neither edge is a threefold level that lies clear of the other bands, so no split-off energy is given."]}, "run_times": {"this_property": ["r²SCAN+SOC single point with band energies (20 atoms, 24 k-points, with a search for the band edges over many further k-points): 44 s on 16 vCPUs (Intel Xeon)."]}}